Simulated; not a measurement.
{"series": "On bare hexagonal La₂O₃(0001), one La atom takes 1 of an anionic ligand", "what_changes": "the ligand", "about": "These values are gathered from the members' own records, and the series may have further members that aren't given here. A pair of members is compared in the methods that have both. The methods disagree on it if two put it in opposite orders, each by more than any stated margin, and it's otherwise too close to tell if one is within that margin. Signs are counted likewise. A percentage is null where the mean size is within the margin. Agreement between methods doesn't show that they're right.", "quantities": [{"quantity": "the energy to take up the last ligand from its acid, in eV", "methods_and_checks": ["A model of a step in thermal atomic layer etching. Materials and reagents are varied systematically, so this pair needn't be a known or workable etch. Each value is the energy of its equation's right side less the left, so a large positive one is a very unfavourable step. What isn't in square brackets is a gas. Each gas is the one written molecule, though some would condense or form dimers, as those of Al and Ga do strongly. Plane-wave PAW DFT, with no zero-point terms. Learned potentials proposed the structures, r²SCAN+rVV10 converged them, and any other method is a single point on those. RPBE has no dispersion term, so can put a state that dispersion binds, as it does a large adsorbed molecule, far too high. This sort missed our check against whether acetylacetone etches oxide powders continuously, a little or not at all, which tests only an order. Over 9 cases, the energy of an atom's whole removal from one flat face in r²SCAN+rVV10 put 7 of 20 like pairs (35%) in the measured order, where the mark was 75% and chance gives 50%. So these energies alone don't tell which oxides an acid etches. No other acid was tested. Split afterwards, 4 of 6 pairs of one valence were right, but only 3 of the other 14. The likely reason is that these energies lack the entropy of the gas that is used up, and so favour a metal that takes more ligands. With two or more ligands on the atom, one search alone can miss a far lower form. "], "members": [{"member": "CH₃COO", "note": "[surface] + CH₃COOH → [La with 1 CH₃COO, 1 H].", "r²SCAN+rVV10": -1.93, "HSE06-D3(BJ)": -1.99, "rev-vdW-DF2": -1.67, "RPBE": -0.89, "ωB97M-V": -1.97}, {"member": "HCOO", "note": "[surface] + HCOOH → [La with 1 HCOO, 1 H].", "r²SCAN+rVV10": -1.96, "HSE06-D3(BJ)": -2.02, "rev-vdW-DF2": -1.69, "RPBE": -1.04, "ωB97M-V": -1.97}, {"member": "OCH₃", "note": "[surface] + CH₃OH → [La with 1 OCH₃, 1 H].", "r²SCAN+rVV10": -1.05, "HSE06-D3(BJ)": -1.11, "rev-vdW-DF2": -0.89, "RPBE": -0.3, "ωB97M-V": -1.02}, {"member": "acac", "note": "[surface] + Hacac → [La with 1 acac, 1 H]. acac is acetylacetonate.", "r²SCAN+rVV10": -1.94, "HSE06-D3(BJ)": -2.06, "rev-vdW-DF2": -1.58, "RPBE": -0.34, "ωB97M-V": -2.03}, {"member": "acnac", "note": "[surface] + Hacnac → [La with 1 acnac, 1 H]. acnac is 4-iminopent-2-en-2-olate.", "r²SCAN+rVV10": -1.53, "HSE06-D3(BJ)": -1.67, "rev-vdW-DF2": -1.19, "RPBE": 0.12, "ωB97M-V": -1.6}, {"member": "hfac", "note": "[surface] + Hhfac → [La with 1 hfac, 1 H]. hfac is hexafluoroacetylacetonate.", "r²SCAN+rVV10": -2.38, "HSE06-D3(BJ)": -2.34, "rev-vdW-DF2": -1.91, "RPBE": -0.55, "ωB97M-V": -2.45}, {"member": "tfac", "note": "[surface] + Htfac → [La with 1 tfac, 1 H]. tfac is trifluoroacetylacetonate.", "r²SCAN+rVV10": -2.12, "HSE06-D3(BJ)": -2.2, "rev-vdW-DF2": -1.75, "RPBE": -0.64, "ωB97M-V": -2.2}], "agreement": {"margin": 0.03, "all methods but RPBE": {"on_each_member's_sign": {"agree": 7, "disagree": 0}, "on_each_pair's_order": {"agree": 18, "disagree": 2, "too_close_to_tell": 1}}, "all methods": {"on_each_member's_sign": {"agree": 6, "disagree": 1}, "on_each_pair's_order": {"agree": 12, "disagree": 8, "too_close_to_tell": 1}}, "HSE06-D3(BJ) against r²SCAN+rVV10": {"on_each_member's_sign": {"agree": 7, "disagree": 0}, "on_each_pair's_order": {"agree": 18, "disagree": 0, "too_close_to_tell": 3}, "mean_difference": -0.0686, "mean_absolute_difference_as_percent_of_the_mean_size": 4.3, "mean_absolute_difference_in_changes_between_members_as_percent_of_their_mean_size": 13.1}, "rev-vdW-DF2 against r²SCAN+rVV10": {"on_each_member's_sign": {"agree": 7, "disagree": 0}, "on_each_pair's_order": {"agree": 18, "disagree": 0, "too_close_to_tell": 3}, "mean_difference": 0.319, "mean_absolute_difference_as_percent_of_the_mean_size": 17.3, "mean_absolute_difference_in_changes_between_members_as_percent_of_their_mean_size": 23.8}, "ωB97M-V against r²SCAN+rVV10": {"on_each_member's_sign": {"agree": 7, "disagree": 0}, "on_each_pair's_order": {"agree": 18, "disagree": 0, "too_close_to_tell": 3}, "mean_difference": -0.0471, "mean_absolute_difference_as_percent_of_the_mean_size": 3.0, "mean_absolute_difference_in_changes_between_members_as_percent_of_their_mean_size": 10.2}, "RPBE against r²SCAN+rVV10": {"on_each_member's_sign": {"agree": 6, "disagree": 1}, "on_each_pair's_order": {"agree": 12, "disagree": 6, "too_close_to_tell": 3}, "mean_difference": 1.32, "mean_absolute_difference_as_percent_of_the_mean_size": 71.8, "mean_absolute_difference_in_changes_between_members_as_percent_of_their_mean_size": 101.2}}}]}